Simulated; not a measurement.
{"material": "amorphous C₇₄H₂₆ at 1.792 g/cm³", "family": "covalent amorphous films", "design": {"base": "C", "second": "H", "second_percent": 26, "third": null, "third_percent": 0, "fourth": null, "fourth_percent": 0, "packing": 62}, "nominal_atomic_percent": {"C": 74.0, "H": 26.0}, "method": "One cell of this glass, which learned potentials quenched from the melt and DFT then relaxed. One cell's values scatter about the glass's. Springs hindered gas molecules from forming while it was hot, and where there is Si they also hinder any O from bonding to C or H. The density is an input. So fast a quench leaves far more dangling bonds than a real film has, and the composition may really crystallise or unmix. VASP then calculated the cells in r²SCAN+rVV10 at one k-point, without spin. A cell counts as relaxed if no force is over 0.15 eV/Å. A learned potential proposes how the ions follow a strain or a field, and directions in which it slides are pinned. That can leave one cell's modulus a fifth too high. The moduli are Voigt's averages, an upper bound. Neighbours are counted within 0.4 Å of the sum of their covalent radii but not across four-membered rings, and their means are over the atoms other than hydrogen. The mean bond length averages each kind of bond's median, and leaves out bonds to hydrogen. The formation energy is from the elements' crystals and molecules, whose runs had their own cutoff and k-meshes, with no correction. The electrons' responses are plain r²SCAN's. The spectrum is of independent electrons on a finer mesh, with the empty bands raised by HSE06's shift. The index is at 633 nm, from ε∞ in a finite field, with that spectrum's dispersion. A defect's absorption can pull a cell's index below √ε∞.", "check_against_measurements": {"summary": "Against measurements on deposited films, at their measured densities, this method's mean error, and its root-mean-square error in a change, were: Young's modulus 15% high and 31% (9 cases, and 4 with no value); index 31% high and 76% (10 cases, and 7 with no value); dielectric constant κ 4% low and 23% (13 cases, and 1 with no value). Over amorphous materials of all sorts, they were 1% high and 2% for 50 bond lengths, and 1% high and 13% for 53 coordination numbers. The index did no better than predicting no change. No formation energy or thermal conductivity was compared.", "properties": {"Young's modulus": {"bar": "missed, with an error in a change of 31%, against a bar of 22% and 143% for predicting no change", "least_change_taken_as_resolved": "37%"}, "dielectric constant κ": {"bar": "missed, with an error in a change of 23%, against a bar of 15% and 40% for predicting no change", "least_change_taken_as_resolved": "27%"}, "mean bond length": {"bar": "missed, with an error in a change of 2.7% among films, against a bar of 2% and 22% for predicting no change", "least_change_taken_as_resolved": "4%"}, "mean coordination number": {"bar": "missed, with an error in a change of 13% (15% among films), against a bar of 10% and 69% for predicting no change", "least_change_taken_as_resolved": "17%"}}, "failed": {"refractive index": "an error in a change of 76%, against a bar of 3.5% and 18% for predicting no change"}}, "atoms_in_the_cell": {"C": 91, "H": 32}, "density_g_per_cm3": 1.792, "youngs_modulus_gpa": 105.573, "mean_coordination": 3.121, "mean_bond_length_angstrom": 1.425, "formation_energy_ev_per_atom": 0.293, "pressure_gpa": 2.122, "bulk_modulus_gpa": 75.116, "shear_modulus_gpa": 41.704, "hse06_gap_between_levels_at_gamma_ev": 0.428, "failures": ["It gave no response to a field. Its Born charges missed their sum rule by over 0.1 e an atom, as a stalled run's can, and it is left out."], "structure_from_the_learned_potential": {"cubic_cell_side_angstrom": 10.14, "positions_angstrom": {"C": [[8.246, 3.71, 6.322], [6.503, 4.532, 3.277], [1.158, 4.867, 4.863], [1.086, 2.383, 6.24], [9.766, 7.779, 1.791], [0.448, 5.784, 2.69], [4.927, 10.096, 3.944], [2.529, 0.93, 9.589], [0.227, 4.99, 3.862], [2.835, 9.617, 5.223], [6.181, 9.247, 4.003], [2.237, 9.672, 9.38], [3.477, 2.666, 6.824], [3.311, 1.346, 0.521], [2.876, 8.224, 5.34], [4.178, 3.677, 2.595], [1.888, 6.003, 5.326], [8.865, 4.692, 8.473], [8.108, 8.342, 5.51], [4.616, 6.58, 7.836], [0.996, 8.095, 7.791], [4.427, 3.542, 1.211], [4.824, 3.553, 4.92], [9.166, 1.742, 1.915], [2.09, 7.105, 7.612], [1.976, 7.351, 4.745], [9.345, 2.982, 1.321], [1.241, 9.296, 8.474], [5.708, 3.305, 7.155], [3.73, 0.363, 1.587], [7.062, 1.504, 0.75], [9.383, 3.989, 5.601], [7.941, 9.662, 8.95], [7.913, 7.615, 0.237], [3.259, 7.061, 8.344], [8.834, 4.682, 9.841], [0.435, 1.917, 3.903], [8.411, 3.477, 0.417], [7.01, 7.752, 7.497], [4.542, 2.86, 7.711], [0.422, 7.179, 2.78], [9.085, 4.442, 4.309], [6.577, 5.779, 1.076], [0.209, 5.127, 1.51], [6.28, 8.23, 2.957], [6.556, 6.942, 3.254], [7.785, 7.043, 6.409], [1.846, 5.991, 6.699], [2.18, 2.212, 7.273], [6.967, 9.239, 5.107], [4.885, 2.507, 9.171], [8.886, 9.015, 6.679], [6.72, 7.025, 0.356], [0.663, 3.989, 5.995], [6.738, 3.488, 8.11], [7.858, 8.886, 7.788], [1.636, 0.076, 4.767], [3.634, 3.068, 5.464], [1.847, 1.754, 8.512], [4.048, 2.592, 0.317], [9.424, 9.128, 1.992], [0.515, 3.69, 1.377], [0.952, 4.885, 7.23], [6.574, 5.747, 2.416], [0.896, 9.348, 3.871], [7.589, 4.238, 4.126], [7.193, 3.722, 5.388], [8.141, 0.942, 1.384], [3.135, 7.352, 9.792], [5.7, 7.674, 7.907], [4.378, 0.69, 2.764], [8.031, 3.858, 7.687], [10.122, 9.903, 2.949], [9.811, 5.62, 7.797], [7.203, 2.763, 0.206], [9.49, 5.684, 0.565], [10.014, 1.149, 2.888], [1.072, 7.931, 3.819], [4.248, 10.02, 5.134], [8.44, 9.723, 1.21], [3.531, 9.139, 1.226], [3.204, 6.33, 0.509], [9.892, 7.97, 7.102], [6.273, 3.083, 9.321], [2.954, 8.733, 0.063], [7.985, 9.053, 0.036], [9.28, 6.661, 6.759], [5.9, 3.547, 5.804], [5.138, 3.987, 3.556], [9.116, 7.011, 0.784], [1.17, 1.448, 4.952]], "H": [[6.761, 10.013, 5.839], [8.305, 0.543, 8.881], [0.492, 10.047, 8.273], [1.026, 3.521, 0.418], [4.832, 9.601, 5.947], [3.319, 5.323, 0.143], [6.681, 6.728, 4.301], [3.768, 7.784, 5.76], [9.643, 6.335, 5.775], [1.385, 4.342, 8.07], [6.01, 8.536, 1.959], [6.563, 4.881, 0.496], [5.832, 7.562, 0.059], [0.165, 2.03, 6.717], [4.964, 5.746, 8.46], [2.775, 2.987, 4.823], [5.381, 8.551, 8.464], [7.262, 6.231, 5.919], [0.768, 1.719, 8.663], [3.245, 3.29, 2.985], [6.234, 0.875, 0.465], [4.525, 6.167, 6.828], [5.165, 4.214, 0.824], [3.099, 6.469, 1.577], [1.171, 3.328, 2.155], [8.738, 8.049, 4.67], [3.949, 8.384, 1.879], [9.268, 10.02, 6.503], [0.14, 2.935, 3.892], [0.07, 6.208, 8.62], [4.494, 1.746, 2.935], [5.054, 1.419, 9.067]]}}, "structure_relaxed_by_dft": {"cubic_cell_side_angstrom": 10.14, "positions_angstrom": {"C": [[8.247, 3.64, 6.3], [6.487, 4.526, 3.295], [1.193, 4.835, 4.848], [1.067, 2.382, 6.244], [9.755, 7.761, 1.794], [0.463, 5.767, 2.683], [4.966, 0.001, 3.912], [2.465, 0.965, 9.619], [0.261, 4.969, 3.856], [2.847, 9.609, 5.188], [6.246, 9.327, 3.992], [2.173, 9.69, 9.401], [3.462, 2.643, 6.835], [3.279, 1.364, 0.525], [2.907, 8.213, 5.308], [4.157, 3.667, 2.603], [1.916, 5.99, 5.328], [8.87, 4.668, 8.454], [8.124, 8.372, 5.518], [4.623, 6.592, 7.879], [0.991, 8.084, 7.782], [4.411, 3.557, 1.207], [4.818, 3.503, 4.924], [9.18, 1.727, 1.912], [2.092, 7.085, 7.628], [2.0, 7.331, 4.739], [9.362, 2.963, 1.299], [1.272, 9.329, 8.416], [5.717, 3.238, 7.146], [3.685, 0.401, 1.6], [7.059, 1.496, 0.766], [9.381, 3.978, 5.58], [7.921, 9.662, 8.959], [7.882, 7.601, 0.248], [3.248, 7.082, 8.369], [8.843, 4.675, 9.818], [0.459, 1.912, 3.885], [8.425, 3.454, 0.4], [6.999, 7.777, 7.503], [4.538, 2.818, 7.719], [0.419, 7.161, 2.776], [9.083, 4.434, 4.304], [6.568, 5.776, 1.118], [0.216, 5.126, 1.494], [6.277, 8.272, 2.977], [6.473, 6.97, 3.294], [7.774, 7.068, 6.409], [1.857, 5.979, 6.694], [2.156, 2.222, 7.287], [7.056, 9.342, 5.08], [4.885, 2.493, 9.179], [8.899, 9.033, 6.698], [6.687, 7.008, 0.381], [0.659, 3.984, 5.989], [6.748, 3.444, 8.095], [7.833, 8.932, 7.788], [1.636, 0.063, 4.774], [3.622, 3.05, 5.475], [1.813, 1.791, 8.54], [4.042, 2.605, 0.313], [9.388, 9.1, 2.03], [0.524, 3.687, 1.344], [0.937, 4.89, 7.231], [6.516, 5.765, 2.461], [0.878, 9.322, 3.895], [7.589, 4.189, 4.105], [7.203, 3.614, 5.362], [8.145, 0.932, 1.393], [3.082, 7.382, 9.823], [5.695, 7.695, 7.929], [4.511, 0.712, 2.674], [8.048, 3.791, 7.669], [10.087, 9.875, 2.981], [9.795, 5.622, 7.786], [7.202, 2.753, 0.204], [9.499, 5.687, 0.542], [10.025, 1.13, 2.88], [1.072, 7.907, 3.829], [4.26, 10.006, 5.076], [8.413, 9.703, 1.234], [3.399, 9.171, 1.307], [3.129, 6.34, 0.525], [9.92, 7.977, 7.09], [6.274, 3.08, 9.326], [2.867, 8.758, 0.119], [7.943, 9.043, 0.067], [9.274, 6.665, 6.746], [5.906, 3.46, 5.788], [5.124, 3.956, 3.561], [9.101, 7.001, 0.782], [1.175, 1.45, 4.952]], "H": [[6.892, 0.026, 5.775], [8.31, 0.541, 8.912], [0.635, 10.123, 8.053], [1.021, 3.541, 0.369], [4.841, 9.578, 5.889], [3.281, 5.336, 0.148], [6.563, 6.758, 4.349], [3.81, 7.794, 5.736], [9.628, 6.357, 5.758], [1.366, 4.335, 8.072], [6.049, 8.587, 1.967], [6.645, 4.853, 0.574], [5.782, 7.56, 0.143], [0.143, 2.019, 6.716], [4.979, 5.777, 8.533], [2.758, 2.992, 4.833], [5.38, 8.567, 8.509], [7.246, 6.255, 5.915], [0.727, 1.746, 8.684], [3.241, 3.217, 2.978], [6.226, 0.863, 0.493], [4.543, 6.137, 6.882], [5.134, 4.258, 0.832], [2.988, 6.45, 1.595], [1.205, 3.317, 2.105], [8.753, 8.059, 4.679], [3.828, 8.428, 1.973], [9.285, 10.041, 6.523], [0.177, 2.932, 3.862], [0.046, 6.212, 8.614], [4.979, 1.688, 2.633], [5.061, 1.403, 9.084]]}}, "run_times": ["melt and quenches on learned NEPs in LAMMPS, and an anneal on PET-MAD-S 1.6, 6 runs (123 atoms): 4,365 to 5,507 s each on 4 vCPUs (AMD EPYC, Intel Xeon).", "r²SCAN+rVV10 relaxation in VASP, 6 runs (123 atoms): 331 to 696 s each on 16 vCPUs (AMD EPYC, Intel Xeon).", "r²SCAN response to a field in VASP, with no result, 3 runs: 62 to 4,517 s each on 16 vCPUs (AMD EPYC, Intel Xeon).", "r²SCAN+rVV10 elastic constants in VASP, 6 runs (123 atoms): 693 to 1,086 s each on 16 vCPUs (AMD EPYC, Intel Xeon).", "HSE06 levels in VASP, 4 runs (123 atoms): 85 to 561 s each on 16 vCPUs (AMD EPYC, Intel Xeon).", "r²SCAN optical spectrum in VASP, 4 runs (123 atoms): 287 to 436 s each on 16 vCPUs (AMD EPYC, Intel Xeon).", "r²SCAN response to a field in VASP (123 atoms): 2,960 s on 16 vCPUs (AMD EPYC).", "a step, with no result: 6,063 s on 16 vCPUs (AMD EPYC)."]}